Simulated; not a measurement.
{"formula": "AgNbS2", "space_group": "P6_3/mmc", "property": "band gap", "method": {"name": "HSE06, without phonons or spin–orbit coupling, but for the values that name the coupling", "program": "dft", "known_error": "In our tests on nine compounds of Cu with an early transition metal, HSE06 was usually too wide, by 0.3 eV on average, and in two such oxides of Ag it was within 0.25."}, "notes": ["HSE06's band edges were sought on its k-mesh, at points where the ground state's bands lie at or near their edges, and where its own levels pointed to a narrower gap. So a place that symmetry doesn't fix is usually taken from those bands, and is only rough.", "The change that spin–orbit coupling makes to the gap is from HSE06 made self-consistent with it.", "Coordinates of k are in the reciprocal axes of the conventional cell.", "The remaining notes are on the crystal's structure and ground state.", "r²SCAN puts Cu's and Ag's filled d levels too high, so such a compound's gap is typically 0.6 to 1.1 eV too narrow, and can close."], "caution": "Some of these results are doubtful; see the notes after them.", "values": {"band_gap_eV": 0.1, "gap_type": "indirect", "valence_top_at": "H", "conduction_bottom_at": "near k = (0.17, 0.17, 0)", "least_direct_gap_eV": 0.99, "least_direct_gap_at": "near k = (0.17, 0.17, 0)", "band_gap_with_spin_orbit_eV": 0.0}, "structure": {"cell": {"a": 3.348, "c": 15.749}, "sites": [["Ag", "2a", 0, 0, 0], ["Nb", "2c", "1/3", "2/3", 0.25], ["S", "4e", 0, 0, 0.1518]], "relaxed_in": "r²SCAN", "starting_structure": "a calculated one, made by putting other elements into a structure from the Materials Project or the Crystallography Open Database and relaxing it with the learned potential PET-OMat"}, "ground_state": {"method": "r²SCAN", "program": "dft", "energy_above_hull_meV_per_atom": 0, "band_gap_eV": 0.0, "magnetic_order": "none"}, "notes_on_the_results": {"notes": ["With the coupling, the bands touch or nearly do, so any gap is under 0.05 eV.", "The real crystal may still have a narrow gap."]}, "run_times": {"this_property": ["HSE06 single point with band energies, 2 runs (8 atoms, 128 k-points): 20 s (bands at 4 k-points) and 22 s (bands at 7 k-points) on 16 vCPUs (AMD EPYC).", "HSE06 single point (8 atoms, 128 k-points): 13 s on 16 vCPUs (AMD EPYC).", "r²SCAN+SOC single point with band energies (8 atoms, 300 k-points, with a search for the band edges over many further k-points): 9 s on 16 vCPUs (AMD EPYC).", "HSE06+SOC single point with band energies (8 atoms, 128 k-points, bands at 3 k-points): 2.1 min on 16 vCPUs (AMD EPYC).", "Together these used 50 vCPU-minutes."]}}